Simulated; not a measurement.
{"formula": "Fr2Cd2O3", "space_group": "C2/m", "property": "electric field gradients and quadrupole couplings", "method": {"name": "r²SCAN", "program": "dft", "known_error": "In our tests on 74 crystals, 83 quadrupole couplings of various elements lay typically 10% from the measured ones, and within 25% four times in five, though small ones can be far off."}, "notes": ["The gradients are for atoms at rest. Vzz is the tensor's principal value of largest size. A coupling is the size of eQVzz/h, for the isotope's tabulated quadrupole moment Q (Stone, IAEA, INDC(NDS)-0833, 2021). A site's number counts its element's sites in the structure's order.", "We haven't compared a gradient at Fr with measurement, so the known error doesn't cover it.", "The values leave out spin–orbit coupling.", "The remaining notes are on the crystal's structure and ground state.", "Nearly all the compounds of Fr from which the hull is built are copies of like elements' compounds, so a missing competing phase is likelier than usual.", "The gap of an oxide of Zn, Cd, In or tetravalent Sn in r²SCAN is often half the real one."], "caution": "Some of these results are doubtful; see the notes after them.", "structure": {"cell": {"a": 12.485, "b": 3.85, "c": 8.036, "beta": 125.01}, "sites": [["Fr", "4i", 0.437, 0, 0.6682], ["Cd", "4i", 0.1978, 0, 0.088], ["O", "2a", 0, 0, 0], ["O", "4i", 0.1955, 0, 0.7961]], "relaxed_in": "r²SCAN", "starting_structure": "a guess, made by putting other elements into another crystal's structure, with its cell estimated from like compounds, by learned potentials and a fit to DFT's volumes"}, "values": {"sites": {"Fr": {"Vzz_1e21_V_per_m2": -20.4, "asymmetry": 0.99}, "Cd": {"Vzz_1e21_V_per_m2": 11.5, "asymmetry": 0.06}, "O1": {"Vzz_1e21_V_per_m2": 11.6, "asymmetry": 0.11, "Vzz_axis": "towards a neighbouring Cd", "isotope": "17O", "quadrupole_coupling_size_MHz": 7.16, "highest_NQR_line_MHz": 2.14}, "O2": {"Vzz_1e21_V_per_m2": 4.55, "asymmetry": 0.34, "Vzz_axis": "along b", "isotope": "17O", "quadrupole_coupling_size_MHz": 2.82, "highest_NQR_line_MHz": 0.827}}}, "ground_state": {"method": "r²SCAN", "program": "dft", "energy_above_hull_meV_per_atom": 2, "magnetic_order": "none"}, "notes_on_the_results": {"notes": ["By Löwdin's projections, O1's p orbital along the axis of Vzz holds 1.63 electrons, and the two across it 1.88 each on average; O2's p orbital along the axis of Vzz holds 1.70 electrons, and the two across it 1.80 each on average. These counts move charge from anions to cations, so they compare only between sites with like neighbours, and to about 0.03 electron. In our tests such counts followed large changes of a gradient, but not always those of about 10%.", "Where the asymmetry is near 1, Vzz's sign and axis say little.", "The remaining notes are on the crystal's structure and ground state.", "The crystal's relaxation moved far from the starting structure."]}, "run_times": {"this_property": ["r²SCAN single point with electric field gradients (7 atoms, 240 k-points): 27 s on 4 vCPUs (Intel Xeon).", "r²SCAN single point (7 atoms, 240 k-points): 39 s on 4 vCPUs (Intel Xeon).", "Together these used 4.4 vCPU-minutes."]}}